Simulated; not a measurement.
{"formula": "Ag2MgSbS4", "space_group": "I-4", "property": "magnetic ground state among collinear orders", "method": {"name": "r²SCAN+rVV10", "program": "dft", "known_error": "On metals with no moment on V to Ni or in an f shell in our tests, it told rightly whether a magnet has a net moment or is an antiferromagnet in 4 of 7, gave moments to 7 of 18 that have no magnetic order, and made weak magnets' moments several times too large. Its competing phases and elements may have used any of our builds. Put on one zero, their energies agreed within 0.13 meV per atom in nine of ten, but about one magnetic run in fifty ended in another state."}, "notes": ["The moments are spins alone, and a site's is that within a sphere whose radius is about 0.4 of its atom's shortest bond.", "A label such as Ag2 counts that element's sites, in the structure's order.", "The values with spin–orbit coupling rest on a further run, with no atom moved and the spins started along c. All the others leave it out.", "The polarisation is averaged over about 0.1 eV."], "caution": "Some of these results are doubtful; see the notes after them.", "structure": {"cell": {"a": 5.848, "c": 11.333}, "sites": [["Ag", "2a", 0, 0, 0], ["Ag", "2c", 0, 0.5, 0.25], ["Mg", "2b", 0, 0, 0.5], ["Sb", "2d", 0, 0.5, 0.75], ["S", "8g", 0.2414, 0.245, 0.6222]], "relaxed_in": "r²SCAN+rVV10", "starting_structure": "a calculated one from the Alexandria database"}, "values": {"magnetic_order": "ferromagnetic", "kind_of_order_is_decided_in_this_method": false, "net_moment_μB_per_formula_unit": 0.88, "magnetisation_T": 0.053, "site_moments_μB": {"Ag2": 0.03, "Sb": 0.09, "S": 0.13}, "with_spin_orbit": {"net_spin_moment_μB_per_formula_unit": 0.83}, "without_it_on_the_same_k_points": {"net_spin_moment_μB_per_formula_unit": 0.83}, "list_of_orders": [{"order": "parallel spins", "energy_meV_per_magnetic_atom": 0}, {"order": "no moments", "energy_meV_per_magnetic_atom": 3.2}]}, "ground_state": {"method": "r²SCAN+rVV10", "program": "dft", "energy_above_hull_meV_per_atom": 136}, "notes_on_the_results": {"notes": ["By their coarse meshes of k-points, the list's energies can be several meV off.", "The magnetic order is undecided, since no order with opposed spins was tried. The values are for parallel spins. DFT often gives a metal weak moments that the real one lacks, so this one's may not be real.", "This is the lowest state found from two collinear starts. The list's distances and energies, per Sb or S atom, are from rougher runs with fewer k-points, on the structure relaxed from parallel spins. With the two compared states relaxed and with the full k-points, the best other state lies 3.0 meV per Sb or S atom higher.", "The majority spin has a gap of 1.28 eV, with the Fermi level within 0.05 eV of its lower edge."]}}